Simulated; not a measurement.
{"formula": "Pr3Si2", "space_group": "P4/mbm", "property": "magnetic moments under pressure", "method": {"name": "r²SCAN, from cells of slightly less and more volume with the shape and atoms relaxed, at 0 K", "program": "our DFT code", "known_error": "In our tests of r²SCAN on three strongly magnetic metals, the net moment's fall with pressure was within 12% of the measured one in two of them, but three times too small in YFe₂, and in 29 crystals whose d ln m/d ln V was 1 or more, another meta-GGA found no magnetic order in half, and typically differed by a factor of two in the rest; none of those tests used our PAW files with 4f in the core."}, "notes": ["Those differ slightly, which adds to the error of any difference between the runs, and can by itself fail a check.", "The remaining notes are on the crystal's structure and ground state.", "Pr is calculated as trivalent, with its 4f electrons held in the core, so their moment and levels are left out. Its PAW file is pslibrary's, regenerated with an added f projector that was set by agreement with VASP."], "caution": "The crystal's structure or ground state is in some doubt; see the notes after the results.", "structure": {"cell": {"a": 7.865, "c": 4.402}, "sites": [["Pr", "2a", 0, 0, 0], ["Pr", "4h", 0.1767, 0.6767, 0.5], ["Si", "4g", 0.3903, 0.8903, 0]], "relaxed_in": "r²SCAN", "starting_structure": "a calculated one from the Materials Project"}, "values": {"log_moment_slope_with_log_volume": 2.42, "hydrostatic_bulk_modulus_GPa": 63.9}, "ground_state": {"method": "r²SCAN", "program": "our DFT code", "energy_above_hull_meV_per_atom": 0, "magnetic_order_without_4f_moments": "ferromagnetic"}, "notes_on_the_results": {"notes": ["With 2% less and more volume (steps of 0.02 in ln V), and the shape and atoms relaxed, in the same magnetic order, the pressure changes by +1.32 and −1.23 GPa, which is a bulk modulus of 63.9 GPa. Each 1% of volume changes a by 0.30% and c by 0.41%.", "The integral of the spin density's size, which is 0.20 μB per atom, changes by −5.37% when squeezed and by +4.33% when stretched, so d ln m/d ln V is 2.42. The net moment changes by +0.009 and −0.003 μB per formula unit.", "The remaining notes are on the crystal's structure and ground state.", "DFT often gives a metal weak moments, outside its 4f shells, that the real one lacks, so this one's may not be real.", "In its magnetic order, a distortion shifts atoms by up to 0.01 Å, which is averaged out in the structure that is given."]}, "run_times": {"this_property": ["Our DFT code, r²SCAN relaxation in a fixed cell, 6 runs (10 atoms, 350 k-points, spin-polarised): from 80 s (2 steps) to 2.6 min (3 steps) on 16 vCPUs (AMD EPYC), summing to 11 min.", "Our DFT code, r²SCAN relaxation in a fixed cell, 2 runs (10 atoms, 350 k-points, spin-polarised): 2.6 min (3 steps) and 3.2 min (4 steps) on 16 vCPUs (AMD EPYC).", "Together these used 4.6 vCPU-hours."]}}